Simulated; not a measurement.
{"formula": "Zr4PTe5", "space_group": "C2/m", "property": "Bader charges", "method": {"name": "r²SCAN+rVV10, with Bader's analysis of the density", "program": "our DFT code", "known_error": "In our tests on over 100 crystals, our DFT code's and VASP's mean charges of an element differed by 0.01 e in the median, and by about 0.3 e at most, in perchlorates, where our DFT code's match a calculation with all the electrons."}, "notes": ["Sites are numbered by element in the order of the structure's list, and are given only where an element's atoms differ by 0.05 e or more.", "A Bader charge is not an oxidation state: in a salt it's usually smaller, and in an alloy it also counts how the atoms share the space.", "Our own script averages the atoms' charges, and gives any maximum of the density on a bond between two like atoms of a non-metal or metalloid to those atoms.", "Electrons between the atoms, as in an electride, count as an atom's unless the density has a maximum there.", "The values leave out spin–orbit coupling."], "structure": {"cell": {"a": 17.473, "b": 3.87, "c": 8.049, "beta": 102.32}, "sites": [["Zr", "4i", 0.1497, 0, 0.072], ["Zr", "4i", 0.4991, 0, 0.2188], ["P", "2a", 0, 0, 0], ["Te", "2c", 0, 0, 0.5], ["Te", "4i", 0.3283, 0, 0.1844], ["Te", "4i", 0.3338, 0, 0.6585]], "relaxed_in": "r²SCAN+rVV10", "starting_structure": "a calculated one from the Alexandria database"}, "values": {"mean_charges_e": {"Zr": 1.67, "P": -2.03, "Te": -0.93}, "charges_of_unlike_sites_e": {"Te1": -0.98, "Te2": -0.98, "Te3": -0.85}, "mean_basin_volumes_Å3": {"Zr": 14.9, "P": 24.7, "Te": 36.3}}, "ground_state": {"method": "r²SCAN+rVV10", "program": "our DFT code", "energy_above_hull_meV_per_atom": 15, "magnetic_order": "none"}, "run_times": {"this_property": ["Our DFT code, r²SCAN+rVV10 single point with Bader charges (10 atoms, 405 k-points): 21 s on 16 vCPUs (AMD EPYC)."]}}